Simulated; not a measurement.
{"formula": "CoRuF6", "space_group": "R-3", "property": "phonon spectrum", "method": {"name": "harmonic phonons by finite displacements in r²SCAN+U", "program": "The DFT code for the forces and phonopy 4.13 for the dynamical matrices, with our own scripts for the force constants, their interpolation and the sums", "known_error": "In our tests of r²SCAN on magnetic insulators, mostly with a U, the highest optical frequency at Γ, without any longitudinal shift, was typically 1% from the measured one and at worst 35% (17 crystals), and the entropy, which lacks the spins' part, up to 22% too low (4). Those tests had phonopy's usual interpolation, and not this one, which hasn't been tested against measurement. It's least sure for the softest sound waves, which it can make too stiff or too soft, and so for the displacements, above all in layers, chains or molecules."}, "notes": ["The force constants are from frozen waves at 8 distinct wavevectors, on a superlattice that is at least 10 Å across.", "Its magnetic state has less symmetry than its space group, as has any distortion that comes with it, which can split modes, and where it makes two kinds of one named point, the softer is listed.", "The LO–TO splitting is from Born charges and ε∞ found by perturbation theory with PBEsol+U, on the crystal as relaxed in PBEsol+U, with a U of 3.32 eV on Co and 3.5 eV on Ru, so the longitudinal modes and the highest frequency are less sure than the rest.", "The optical frequencies at Γ are without the shift of the longitudinal modes.", "The sums over the modes are given whether or not the crystal survives to each temperature, and leave out anharmonicity, thermal expansion and the spins' part.", "An instability between the calculated wavevectors could be missed, as could a weak one to a uniform strain.", "The Debye temperature is that of a Debye spectrum with the same mean frequency, and can lie far from the usual one, which rests on the sound waves.", "Wavevectors q are in the reciprocal axes of the conventional cell.", "The remaining notes are on the crystal's structure and ground state.", "r²SCAN+U can choose the wrong magnetic order, or give one to a crystal that really has none."], "caution": "The crystal's structure or ground state is in some doubt; see the notes after the results.", "values": {"has_imaginary_modes": false, "highest_frequency_cm-1": 664, "optical_frequencies_at_gamma_cm-1": [137, 140, 178, 185, 186, 222, 224, 231, 237, 262, 263, 281, 321, 332, 351, 377, 528, 548, 550, 566, 615], "highest_longitudinal_frequency_at_gamma_cm-1": 662, "frequencies_at_zone_boundary_cm-1": {"q = (0, 1/2, 1)": [66, 85, 107, 124, 127, 175, 176, 182, 189, 223, 223, 243, 262, 268, 285, 312, 332, 362, 387, 558, 571, 576, 578, 609], "q = (1/2, 0, 1/2)": [76, 103, 108, 110, 119, 134, 158, 184, 200, 216, 234, 264, 279, 297, 313, 316, 332, 351, 405, 529, 544, 554, 612, 642], "q = (0, 0, 3/2)": [97, 101, 103, 107, 140, 144, 167, 189, 210, 211, 219, 253, 293, 304, 307, 312, 326, 336, 389, 528, 535, 552, 612, 664]}, "dispersion_cm-1": {"(ζ, 0, 0)": {"ζ = 0": [0, 0, 0, 137, 140, 178, 185, 191, 222, 226, 235, 237, 262, 263, 281, 321, 332, 357, 383, 528, 550, 559, 615, 653], "ζ = 3/8*": [65, 71, 109, 122, 124, 153, 174, 185, 197, 210, 232, 252, 265, 292, 312, 325, 348, 353, 367, 538, 548, 550, 614, 643], "ζ = 3/4*": [59, 97, 110, 116, 127, 152, 179, 197, 207, 213, 222, 252, 269, 289, 304, 311, 327, 380, 394, 528, 537, 556, 611, 651], "ζ = 9/8*": [65, 76, 114, 120, 127, 163, 174, 182, 206, 215, 228, 253, 269, 283, 320, 325, 332, 339, 366, 537, 542, 558, 611, 652], "ζ = 3/2": [66, 85, 107, 124, 127, 175, 176, 182, 189, 223, 223, 243, 262, 268, 285, 312, 332, 362, 387, 558, 571, 576, 578, 609]}, "(ζ, ζ, 0)": {"ζ = 0": [0, 0, 0, 137, 140, 180, 185, 189, 222, 228, 233, 237, 262, 263, 281, 321, 332, 362, 378, 528, 550, 563, 615, 649], "ζ = 1/6*": [37, 75, 77, 123, 135, 172, 178, 187, 195, 206, 239, 249, 263, 283, 311, 323, 342, 355, 377, 530, 546, 567, 616, 639], "ζ = 1/4*": [57, 107, 110, 115, 129, 145, 170, 178, 198, 213, 236, 249, 265, 285, 318, 324, 336, 351, 408, 531, 542, 575, 610, 629], "ζ = 1/3*": [74, 97, 110, 127, 136, 144, 168, 175, 196, 224, 229, 245, 263, 283, 296, 329, 346, 362, 441, 528, 546, 582, 604, 615], "ζ = 1/2": [67, 77, 106, 127, 134, 172, 178, 181, 198, 220, 221, 240, 240, 276, 282, 339, 355, 385, 466, 553, 560, 563, 593, 599]}, "(0, 0, ζ)": {"ζ = 0": [0, 0, 0, 137, 140, 179, 185, 207, 222, 226, 232, 237, 263, 266, 281, 321, 340, 352, 378, 528, 549, 557, 615, 660], "ζ = 3/8*": [26, 28, 40, 135, 138, 179, 186, 197, 220, 224, 228, 247, 266, 270, 283, 320, 338, 357, 375, 529, 547, 556, 615, 661], "ζ = 3/4*": [53, 55, 78, 128, 131, 178, 181, 188, 213, 220, 224, 254, 273, 288, 290, 317, 330, 361, 372, 530, 541, 554, 614, 662], "ζ = 9/8*": [78, 82, 113, 117, 120, 164, 171, 188, 210, 215, 220, 253, 286, 297, 309, 314, 318, 349, 384, 530, 536, 552, 612, 663], "ζ = 3/2": [97, 101, 103, 107, 140, 144, 167, 189, 210, 211, 219, 253, 293, 304, 307, 312, 326, 336, 389, 528, 535, 552, 612, 664]}}, "density_of_states": {"bin_width_cm-1": 40, "percent_of_modes": [1, 5, 9, 10, 12, 10, 10, 8, 8, 5, 1, 1, 0, 10, 3, 7, 1]}, "mean_frequency_cm-1": 295, "mean_frequency_by_element_cm-1": {"Co": 213, "Ru": 274, "F": 312}, "debye_temperature_of_the_mean_frequency_K": 565, "widest_gap_cm-1": 58, "branch_groups": [{"branches": 19, "range_cm-1": [0, 466], "kinetic_energy_percent": {"F": 73, "Co": 16, "Ru": 12}}, {"branches": 5, "range_cm-1": [524, 664], "kinetic_energy_percent": {"F": 83, "Ru": 16}}], "zero_point_energy_meV_per_atom": 54.8, "vibrational_free_energy_meV_per_atom": {"50 K": 55, "100 K": 53, "200 K": 41, "298 K": 21, "600 K": -78, "1000 K": -267}, "vibrational_entropy_J_per_K_mol_atoms": {"50 K": 1.7, "100 K": 6.2, "200 K": 15.6, "298 K": 23.2, "600 K": 38.8, "1000 K": 51.2}, "isochoric_heat_capacity_J_per_K_mol_atoms": {"50 K": 3.7, "100 K": 9.8, "200 K": 17.2, "298 K": 20.6, "600 K": 23.7, "1000 K": 24.5}, "isochoric_specific_heat_at_298_K_J_per_g_K": 0.601, "mean_on_site_force_constant_N_per_m": {"Co": 194, "Ru": 687, "F": 140}, "rms_displacement_along_one_axis_at_298_K_Å": {"Co": 0.092, "Ru": 0.082, "F": 0.116}, "rms_displacement_along_one_axis_at_0_K_Å": {"Co": 0.043, "Ru": 0.034, "F": 0.064}, "rms_displacement_by_axis_at_298_K_Å": {"Co": {"c": 0.093, "perpendicular to c": 0.092}, "Ru": {"c": 0.079, "perpendicular to c": 0.084}, "F": {"c": 0.119, "perpendicular to c": 0.115}}}, "structure": {"cell": {"a": 5.019, "c": 13.707}, "sites": [["Co", "3a", 0, 0, 0], ["Ru", "3b", 0, 0, 0.5], ["F", "18f", 0.0125, 0.3645, 0.2487]], "relaxed_in": "r²SCAN+U (U = 2.3 eV on Co)", "starting_structure": "a calculated one, made by putting other elements into a structure from the Materials Project or the Crystallography Open Database and relaxing it with the learned potential PET-OMat"}, "ground_state": {"method": "r²SCAN+U", "program": "dft", "energy_above_hull_meV_per_atom": 0, "magnetic_order": "antiferromagnetic"}, "notes_on_the_results": {"notes": ["For the interpolation, each force constant, apart from the dipoles' part, which is summed by Ewald's method, is shared among its pair's periodic images, with weights that fall as the seventh power of their distance, and the shares are then adjusted to meet Born and Huang's conditions of rotational invariance and zero stress. That leaves the modes at the superlattice's own wavevectors as they were calculated.", "The zone's boundary is listed only where a wave doubles the cell. The softest mode there has 41% of its kinetic energy on Ru, 33% on F and 27% on Co.", "The forces are those of its calculated antiferromagnetic order at 0 K.", "The dispersion's lines are in the reciprocal axes of the conventional cell, and run from Γ up to the wave that doubles the primitive cell. A point with * is interpolated, which is least sure for the lowest branches, and can make a real mode imaginary, or an imaginary one real. At ζ = 0 the longitudinal modes have their shift for that direction. The moments make some equivalent directions unlike. Each line is only one of those, and its indices don't say which.", "The remaining notes are on the crystal's structure and ground state.", "In its magnetic order, a distortion strains the crystal by up to 0.5% and shifts atoms by up to 0.03 Å, which is averaged out in the structure that is given.", "The crystal has moments on Ru, which has no U, and in our tests on such compounds the gap in r²SCAN+U was typically a third of HSE06's.", "The ground state leaves out spin–orbit coupling, which is strong on Ru, and can change or remove the moments, and with them the order and any gap."]}, "run_times": {"this_property": ["r²SCAN+U single point, 124 runs (spin-polarised): from 31 s (16 atoms, 256 k-points) to 2.4 min (32 atoms, 128 k-points) on 16 vCPUs (AMD EPYC), summing to 2.5 h.", "PBEsol+U single point, 4 runs (16 atoms, spin-polarised): from 8 s (24 k-points, light settings) to 14 s (54 k-points) on 4 vCPUs (AMD EPYC), summing to 46 s.", "PBEsol+U single point (16 atoms, 200 k-points, spin-polarised): 17 s on 16 vCPUs (AMD EPYC).", "PBEsol+U search for the lowest filling of the orbitals, 2 runs (16 atoms, 18 k-points, spin-polarised, light settings): 10 s to 4.0 min each on 4 vCPUs (AMD EPYC).", "PBEsol+U relaxation (16 atoms, 54 k-points, spin-polarised, 8 steps): 20 s on 16 vCPUs (AMD EPYC).", "PBEsol+U single point with band energies, 2 runs (16 atoms, 200 k-points, spin-polarised): 14 s (bands at 22 k-points) and 23 s (bands at 133 k-points) on 16 vCPUs (AMD EPYC).", "PBEsol+U DFPT permittivity and Born charges with their ground state (16 atoms, 72 k-points, further k-points of its own for the field's response, spin-polarised): 2.3 min on 16 vCPUs (AMD EPYC).", "phonopy, phonon spectrum and thermal properties from given force constants (8 atoms): 5 s on 4 vCPUs (AMD EPYC).", "phonopy, phonon spectrum and thermal properties from given force constants (8 atoms): 30 s on 1 vCPU (Intel Xeon).", "phonopy, phonon density of states from given force constants (8 atoms): 13 s on 1 vCPU (Intel Xeon).", "phonopy, phonon dispersion from given force constants (8 atoms): 1 s on 1 vCPU (Intel Xeon).", "Together these used 42 vCPU-hours."]}}